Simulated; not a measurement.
{"material": "amorphous Ge₀.₈Ba₀.₂O₁.₈ on GaN", "family": "amorphous insulators on GaN and silicon carbide", "design": {"channel": "GaN", "host": "Ge", "guest": "Ba", "share": 0.2, "nitrogen": 0}, "what": "one cell of amorphous Ge₀.₈Ba₀.₂O₁.₈", "formula": "Ba8Ge32O72", "method": "Quenched from the melt with the learned potential PET-MAD, which also gave the vibrations, and relaxed with its cell in r²SCAN (our DFT code). The gap with vibrations is from one snapshot, so its difference from the gap at rest is noisy. A gap is at Γ. It passes over one filled level for every 20 anions, and up to as many empty ones that are spread over fewer than ten atoms. The optical permittivity is from r²SCAN in VASP.", "check_against_measurements": {"summary": "Barriers for holes were compared with 18 photoemission values from three groups, mostly of simple oxides on GaN. A change of insulator within one group's values was 0.63 eV off, against 1.03 eV for predicting no change, but among the metal oxides alone it was hardly better than predicting no change. Barriers for electrons failed the same check (1.6 eV off, no better than no change), and oxynitrides, the interface's own dipole and the other properties are unchecked.", "properties": {"barrier for holes": {"bar": "missed, with an error in a change of 0.63 eV, where 0.5 was allowed and predicting no change gives 1.03", "least_change_taken_as_resolved": "0.65 eV"}}, "failed": {"barrier for electrons": "an error in a change of 1.63 eV, against a bar of 0.50 and 1.60 for predicting no change"}}, "known_limit": "Against 12 measured cases on GaN and SiC, ten of this method's conduction edges were within about 0.8 eV, as often high as low. MgO's was about 3 eV too low, and that of an oxide of Al and Ti 1.5 eV too high. So a change in the barrier for electrons between insulators was no better than predicting none.", "caveats": ["By our own rule, a cell is partly crystallised if its cations' strongest Bragg peak is over half a perfect crystal's. Glassy ones have 0.15 to 0.4 of it, and some lie between.", "The hybrid's gaps of these glasses can miss those of real films by about 2 eV either way. Silica's is 9.9 eV against a measured 8.9 (Afanas'ev and Stesmans, 2000), and MgO's barriers on GaN are 2.3 eV for holes and 0.1 for electrons, against a measured 1.2 and 2.8 (Supardan and colleagues, 2019)."], "quench_ps": 14.7, "partly_crystallised": false, "density_g_cm3": 4.159, "optical_permittivity_zz": 2.748, "gap_ev": {"r2scan": 3.317, "hse06": 4.438, "dielectric_dependent_pbe0": 6.338, "dielectric_dependent_pbe0_with_vibrations": 6.215}, "cations": {"Ba": {"anions_around": 6.5, "median_bond_angstrom": 2.822}, "Ge": {"anions_around": 4.188, "median_bond_angstrom": 1.767}}, "largest_force_left_ev_angstrom": 0.049, "structure_from_learned_potential": {"lattice_angstrom": [[12.237, 0.0, 0.0], [0.0, 12.237, 0.0], [0.0, 0.0, 12.237]], "sites_fractional": [["O", 0.2309, 0.6238, 0.0798], ["Ge", 0.2584, 0.5021, 0.0021], ["Ge", 0.793, 0.5107, 0.7847], ["Ba", 0.1175, 0.2511, 0.3539], ["Ge", 0.6095, 0.212, 0.9545], ["O", 0.3337, 0.2432, 0.3445], ["O", 0.8603, 0.3338, 0.1152], ["O", 0.2745, 0.5252, 0.8584], ["Ge", 0.23, 0.4449, 0.7446], ["O", 0.603, 0.8628, 1.0], ["O", 0.2412, 0.3737, 0.4859], ["Ge", 0.0231, 0.5765, 0.7228], ["Ge", 0.7761, 0.2497, 0.7452], ["O", 0.8777, 0.9624, 0.8459], ["O", 0.0222, 0.4207, 0.287], ["O", 0.0047, 0.0059, 0.6799], ["O", 0.8827, 0.5795, 0.6969], ["O", 0.5158, 0.7501, 0.8031], ["O", 0.4003, 0.9281, 0.8759], ["Ba", 0.2902, 0.8275, 0.4123], ["Ge", 0.8691, 0.7819, 0.3907], ["Ge", 0.844, 0.8862, 0.7188], ["Ba", 0.0998, 0.6229, 0.2663], ["Ge", 0.3255, 0.7301, 0.1118], ["O", 0.1369, 0.8397, 0.9051], ["O", 0.3751, 0.2235, 0.1111], ["Ge", 0.0246, 0.7647, 0.8784], ["O", 0.9668, 0.535, 0.1052], ["O", 0.067, 0.6286, 0.8494], ["Ge", 0.4475, 0.3483, 0.0764], ["O", 0.6628, 0.7631, 0.2184], ["Ge", 0.9677, 0.0691, 0.8031], ["O", 0.8857, 0.8434, 0.5782], ["O", 0.7564, 0.6224, 0.0793], ["O", 0.966, 0.7937, 0.7484], ["O", 0.0037, 0.9481, 0.1222], ["Ge", 0.3785, 0.3005, 0.4774], ["O", 0.3876, 0.7463, 0.9835], ["Ge", 0.1264, 0.0211, 0.601], ["O", 0.3904, 0.4747, 0.0558], ["Ge", 0.75, 0.6339, 0.2253], ["O", 0.0668, 0.1033, 0.8931], ["Ge", 0.9831, 0.0806, 0.1596], ["Ge", 0.3018, 0.5051, 0.5017], ["O", 0.7747, 0.3895, 0.7152], ["O", 0.7235, 0.2417, 0.8767], ["O", 0.0857, 0.1722, 0.1295], ["O", 0.5053, 0.1008, 0.2761], ["Ge", 0.5467, 0.696, 0.2699], ["Ge", 0.772, 0.2239, 0.1649], ["O", 0.1379, 0.8623, 0.589], ["O", 0.2913, 0.5321, 0.6455], ["O", 0.4219, 0.6808, 0.2086], ["O", 0.3902, 0.8237, 0.5969], ["O", 0.3725, 0.2177, 0.5933], ["Ge", 0.9128, 0.436, 0.2024], ["O", 0.5468, 0.0948, 0.9078], ["O", 0.6153, 0.6568, 0.611], ["O", 0.5184, 0.2427, 0.4454], ["O", 0.8788, 0.1111, 0.5075], ["O", 0.8711, 0.7151, 0.2604], ["O", 0.8645, 0.9217, 0.3616], ["O", 0.3354, 0.1406, 0.8142], ["O", 0.9614, 0.1138, 0.3011], ["O", 0.2472, 0.3083, 0.7602], ["O", 0.7612, 0.9995, 0.6749], ["O", 0.907, 0.1988, 0.7676], ["Ge", 0.6232, 0.7511, 0.5031], ["Ge", 0.4444, 0.0527, 0.8169], ["Ge", 0.019, 0.7827, 0.5849], ["O", 0.7456, 0.2532, 0.2968], ["O", 0.0803, 0.6546, 0.6186], ["O", 0.5081, 0.3444, 0.2117], ["O", 0.8095, 0.5047, 0.2736], ["O", 0.5169, 0.7398, 0.4051], ["O", 0.1681, 0.405, 0.0346], ["Ba", 0.6574, 0.4003, 0.4045], ["Ge", 0.4351, 0.2214, 0.2442], ["Ge", 0.6386, 0.7042, 0.7459], ["Ge", 0.4781, 0.9309, 0.5922], ["O", 0.9203, 0.7312, 0.9753], ["O", 0.7083, 0.2081, 0.6266], ["O", 0.0842, 0.4485, 0.7279], ["O", 0.6662, 0.062, 0.4516], ["O", 0.4441, 0.0043, 0.4702], ["O", 0.2548, 0.8278, 0.1823], ["O", 0.0006, 0.7445, 0.4378], ["O", 0.651, 0.1984, 0.0895], ["O", 0.5238, 0.3269, 0.9579], ["O", 0.6213, 0.5735, 0.2785], ["Ge", 0.2664, 0.1777, 0.6843], ["Ba", 0.2811, 0.7496, 0.7574], ["Ba", 0.0226, 0.2996, 0.9552], ["Ge", 0.8785, 0.5971, 0.0115], ["O", 0.8467, 0.1111, 0.1124], ["O", 0.26, 0.6118, 0.4221], ["O", 0.511, 0.025, 0.6935], ["O", 0.2616, 0.0227, 0.6556], ["O", 0.7477, 0.72, 0.4391], ["O", 0.4339, 0.4393, 0.4791], ["Ge", 0.4946, 0.827, 0.9272], ["Ba", 0.7908, 0.8912, 0.069], ["O", 0.8659, 0.4969, 0.9086], ["O", 0.1378, 0.1729, 0.6104], ["Ba", 0.1977, 0.0011, 0.0229], ["Ge", 0.535, 0.1027, 0.418], ["Ge", 0.7506, 0.0851, 0.5642], ["Ge", 0.9453, 0.0288, 0.4131], ["O", 0.6114, 0.8768, 0.5656], ["O", 0.0827, 0.0171, 0.4561], ["O", 0.7438, 0.7947, 0.771], ["O", 0.6737, 0.5812, 0.8124]]}, "structure_after_r2scan": {"lattice_angstrom": [[12.508, -0.057, -0.07], [-0.057, 12.357, -0.171], [-0.07, -0.171, 11.821]], "sites_fractional": [["O", 0.2362, 0.642, 0.0808], ["Ge", 0.2582, 0.5101, 0.02], ["Ge", 0.804, 0.5081, 0.7764], ["Ba", 0.106, 0.251, 0.3712], ["Ge", 0.6057, 0.2208, 0.9563], ["O", 0.3263, 0.2333, 0.3463], ["O", 0.8565, 0.3377, 0.1095], ["O", 0.2665, 0.5174, 0.8712], ["Ge", 0.2288, 0.4387, 0.7487], ["O", 0.6084, 0.8786, 0.001], ["O", 0.2433, 0.3704, 0.4915], ["Ge", 0.0292, 0.5734, 0.7153], ["Ge", 0.7747, 0.2498, 0.746], ["O", 0.882, 0.9638, 0.8487], ["O", 0.0035, 0.4164, 0.3008], ["O", 0.0035, 0.0056, 0.6796], ["O", 0.8919, 0.5728, 0.6848], ["O", 0.53, 0.7472, 0.8037], ["O", 0.4075, 0.9261, 0.8722], ["Ba", 0.2936, 0.8227, 0.407], ["Ge", 0.8686, 0.7784, 0.385], ["Ge", 0.8501, 0.8836, 0.7181], ["Ba", 0.1133, 0.5895, 0.2675], ["Ge", 0.3288, 0.75, 0.1066], ["O", 0.1441, 0.8369, 0.9079], ["O", 0.3704, 0.2269, 0.1059], ["Ge", 0.0318, 0.7632, 0.8806], ["O", 0.9599, 0.5345, 0.1139], ["O", 0.0732, 0.629, 0.8461], ["Ge", 0.4434, 0.3524, 0.0822], ["O", 0.6536, 0.7607, 0.2114], ["Ge", 0.9658, 0.0725, 0.8058], ["O", 0.8892, 0.8374, 0.5726], ["O", 0.755, 0.6203, 0.0653], ["O", 0.9712, 0.7932, 0.7478], ["O", 0.006, 0.9598, 0.1106], ["Ge", 0.3762, 0.2926, 0.4817], ["O", 0.4024, 0.7464, 0.9814], ["Ge", 0.1225, 0.0182, 0.5986], ["O", 0.3881, 0.4784, 0.0698], ["Ge", 0.7394, 0.6348, 0.2155], ["O", 0.0659, 0.1138, 0.8948], ["Ge", 0.9812, 0.0901, 0.1518], ["Ge", 0.308, 0.4987, 0.5066], ["O", 0.7829, 0.3853, 0.7061], ["O", 0.7147, 0.256, 0.8768], ["O", 0.082, 0.1844, 0.1344], ["O", 0.4986, 0.0978, 0.2677], ["Ge", 0.5411, 0.6945, 0.2641], ["Ge", 0.7748, 0.228, 0.1624], ["O", 0.134, 0.8621, 0.5821], ["O", 0.2962, 0.5265, 0.6557], ["O", 0.4101, 0.7024, 0.2196], ["O", 0.389, 0.8236, 0.5994], ["O", 0.3675, 0.2164, 0.6023], ["Ge", 0.8993, 0.438, 0.2099], ["O", 0.5419, 0.1037, 0.9092], ["O", 0.6262, 0.6526, 0.6094], ["O", 0.5126, 0.2345, 0.4479], ["O", 0.8732, 0.1051, 0.5071], ["O", 0.8587, 0.7174, 0.2469], ["O", 0.8661, 0.9166, 0.3523], ["O", 0.3292, 0.1329, 0.8221], ["O", 0.9539, 0.1157, 0.2987], ["O", 0.2418, 0.3041, 0.7727], ["O", 0.7635, 0.9903, 0.672], ["O", 0.9006, 0.1982, 0.7757], ["Ge", 0.6283, 0.748, 0.5028], ["Ge", 0.4421, 0.0536, 0.8174], ["Ge", 0.0206, 0.7781, 0.5798], ["O", 0.7542, 0.2637, 0.2995], ["O", 0.0848, 0.653, 0.6115], ["O", 0.4993, 0.3414, 0.2231], ["O", 0.7954, 0.5101, 0.2731], ["O", 0.5199, 0.7295, 0.4085], ["O", 0.1648, 0.4311, 0.0795], ["Ba", 0.6446, 0.4038, 0.3987], ["Ge", 0.4274, 0.2168, 0.2444], ["Ge", 0.6511, 0.7006, 0.7496], ["Ge", 0.4799, 0.9256, 0.5902], ["O", 0.9299, 0.7295, 0.9796], ["O", 0.7043, 0.1976, 0.6288], ["O", 0.0883, 0.4463, 0.7194], ["O", 0.662, 0.0557, 0.4444], ["O", 0.4466, 0.994, 0.4626], ["O", 0.2692, 0.8593, 0.1681], ["O", 0.997, 0.7357, 0.4285], ["O", 0.6504, 0.2044, 0.0936], ["O", 0.522, 0.3342, 0.9632], ["O", 0.609, 0.5707, 0.2573], ["Ge", 0.2614, 0.1735, 0.6893], ["Ba", 0.2867, 0.7437, 0.7619], ["Ba", 0.0351, 0.3117, 0.963], ["Ge", 0.8821, 0.5982, 0.0122], ["O", 0.8468, 0.1173, 0.1025], ["O", 0.2692, 0.6035, 0.4256], ["O", 0.5071, 0.0293, 0.6893], ["O", 0.2568, 0.0224, 0.6489], ["O", 0.7473, 0.7199, 0.4323], ["O", 0.4337, 0.4295, 0.484], ["Ge", 0.5042, 0.8322, 0.9262], ["Ba", 0.7969, 0.8911, 0.072], ["O", 0.8802, 0.4978, 0.9023], ["O", 0.1341, 0.1705, 0.6147], ["Ba", 0.2002, 0.0128, 0.0207], ["Ge", 0.5323, 0.0964, 0.4142], ["Ge", 0.7476, 0.0767, 0.562], ["Ge", 0.9411, 0.0265, 0.4079], ["O", 0.6104, 0.8726, 0.5694], ["O", 0.0762, 0.0184, 0.4507], ["O", 0.7554, 0.7911, 0.7743], ["O", 0.6893, 0.5785, 0.8115]]}, "run_times": ["r²SCAN and HSE06 on the channel's crystal in our DFT code (4 atoms): 11 s on 16 vCPUs (Intel Xeon).", "melt, quench and vibrations of the glass with PET-MAD, 6 runs (112 atoms): 1,061 to 2,265 s each on 4 vCPUs (AMD EPYC, Intel Xeon).", "r²SCAN relaxation of the glass in our DFT code, 6 runs (112 atoms): 229 to 1,703 s each on 16 vCPUs (Intel Xeon).", "levels of the glass in our DFT code, once with HSE06 and twice with dielectric-dependent PBE0, 6 runs (112 atoms): 592 to 1,079 s each on 16 vCPUs (Intel Xeon).", "melt and quench of the insulator on the channel with PET-MAD, 10 runs (289 atoms): 813 to 1,792 s each on 16 vCPUs (AMD EPYC, Intel Xeon).", "r²SCAN relaxation of the stack in our DFT code, 10 runs (379 atoms): 456 to 1,455 s each on 16 vCPUs (Intel Xeon)."]}